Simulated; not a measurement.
{"formula": "Sn5Bi", "space_group": "P6/mmm", "property": "relaxed structure and formation energy", "method": {"name": "r²SCAN", "program": "our DFT code", "known_error": "On alloys and other crystals with few anions or none in our tests, it missed measured formation enthalpies by 0.05 eV per atom and volumes by 1.5% on average. Its competing phases and elements may have used any of our builds. Put on one zero, their energies agreed within 0.13 meV per atom in nine of ten, but about one magnetic run in fifty ended in another state."}, "notes": ["A learned potential took the relaxation's first steps, and DFT finished it. No distortion of lower symmetry was looked for, except any that an order of spins or orbitals brings, so the crystal may be unstable against one.", "The values with spin–orbit coupling rest on a further run, with no atom moved. All the others leave it out. In our tests on six compounds, our DFT code and VASP differed by 0.01 eV per atom on average in the coupling's effect on the formation energy.", "The hull is built from a list of measured and predicted phases of these elements, in the same method. Most of those were relaxed by a learned potential and then loosely by DFT, which in a few left the potential's cell as it was.", "Without spin–orbit coupling, which lowers free atoms of Tl, Pb, Bi and Po, the cohesive energy is too high.", "The states at the Fermi level are averaged over about 0.1 eV.", "A label such as Sn1 counts that element's sites, in the structure's order.", "The formation energy is relative to grey Sn and rhombohedral Bi.", "Our list of phases has no other structure of this formula, so none was compared.", "r²SCAN puts grey tin, the reference for Sn, about 0.1 eV per atom too far below white tin, the metal (against the real difference in Mehl et al., arXiv:2010.07168). So a metal's formation energy can be about 0.1 eV too high for each Sn atom, as our fit to measured intermetallics also finds, with a wide scatter. That changes its energy above the hull only where elemental Sn is a competing phase."], "structure": {"cell": {"a": 5.679, "c": 6.183}, "sites": [["Sn", "1a", 0, 0, 0], ["Sn", "2c", "1/3", "2/3", 0], ["Sn", "2d", "1/3", "2/3", 0.5], ["Bi", "1b", 0, 0, 0.5]], "relaxed_in": "r²SCAN", "before_relaxation": {"source": "a calculated one from the Alexandria database", "space_group": "P6/mmm", "cell": {"a": 5.714, "c": 6.221}, "sites": [["Sn", "1a", 0, 0, 0], ["Sn", "2c", "1/3", "2/3", 0], ["Sn", "2d", "1/3", "2/3", 0.5], ["Bi", "1b", 0, 0, 0.5]]}}, "values": {"formation_energy_eV_per_atom": 0.148, "energy_above_hull_meV_per_atom": 148, "cohesive_energy_eV_per_atom": 2.95, "band_gap_eV": 0.0, "states_at_fermi_level_per_eV_per_atom": 0.43, "unenhanced_sommerfeld_coefficient_mJ_per_K2_per_mol_of_atoms": 1.03, "density_g_per_cm3": 7.72, "volume_Å3_per_atom": 28.78, "magnetic_order": "none", "formation_energy_with_spin_orbit_eV_per_atom": 0.161, "band_gap_with_spin_orbit_eV": 0.0, "states_at_fermi_level_with_spin_orbit_per_eV_per_atom": 0.45, "dimensions_of_bonding": 3, "is_polar": false, "nearest_neighbours_Å": {"Sn–Bi": 3.09, "Sn–Sn": 3.09}, "neighbours": {"Sn1": "2 Bi at 3.09 Å and 6 Sn at 3.28 Å", "Sn2": "8 Sn (2 at 3.09 and 6 at 3.28 Å) [hexagonal bipyramid]", "Sn3": "5 Sn (2 at 3.09 and 3 at 3.28 Å) and 3 Bi at 3.28 Å", "Bi": "8 Sn (2 at 3.09 and 6 at 3.28 Å) [hexagonal bipyramid]"}, "lowest_mixture_of_other_formulas": [{"formula": "Sn", "share_of_atoms": 0.833}, {"formula": "Bi", "share_of_atoms": 0.167}], "energy_above_that_mixture_meV_per_atom": 148}, "notes_on_the_results": {"notes": ["No moments survive from a start with parallel spins."]}, "run_times": {"relaxation_and_ground_state": ["The learned potential PET-MAD, first guess at the structure, which DFT may not use (6 atoms): 10 s on 4 vCPUs (Intel Xeon).", "Our DFT code, r²SCAN single point, 4 runs (6 atoms): from 7 s (4×4×4 k-mesh, spin-polarised) to 20 s (648 k-points) on 4 vCPUs, summing to 50 s.", "Our DFT code, r²SCAN relaxation (6 atoms, 294 k-points, 5 steps): 11 s on 4 vCPUs (AMD EPYC).", "Our DFT code, r²SCAN relaxation (6 atoms, 648 k-points, 5 steps): 5 s on 16 vCPUs (AMD EPYC).", "Our DFT code, r²SCAN single point with band energies (6 atoms, 7×7×7 k-mesh, bands at 128 k-points): 22 s on 4 vCPUs (Intel Xeon).", "Our DFT code, r²SCAN single point with density of states (6 atoms, 5×5×5 k-mesh, 10×10×10 k-mesh for the density of states): 7 s on 4 vCPUs (AMD EPYC).", "Our DFT code, r²SCAN+SOC single point with density of states (6 atoms, 5×5×5 k-mesh, 10×10×10 k-mesh for the density of states): 9 s on 16 vCPUs (AMD EPYC).", "Together these used 10 vCPU-minutes."]}}